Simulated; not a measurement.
{"formula": "Cs4Pb3F10", "space_group": "I4/mmm", "property": "Bader charges", "method": {"name": "r²SCAN, with Bader's analysis of the density", "program": "our DFT code", "known_error": "In our tests on over 100 crystals, our DFT code's and VASP's mean charges of an element differed by 0.01 e in the median, and by about 0.3 e at most, in perchlorates, where our DFT code's match a calculation with all the electrons."}, "notes": ["A Bader charge is not an oxidation state: in a salt it's usually smaller, and in an alloy it also counts how the atoms share the space.", "Our own script averages the atoms' charges, and gives any maximum of the density on a bond between two like atoms of a non-metal or metalloid to those atoms.", "The values leave out spin–orbit coupling.", "The remaining notes are on the crystal's structure and ground state.", "Without spin–orbit coupling, the gap in r²SCAN of a halide of Tl or Pb is typically about 10% too narrow.", "With spin–orbit coupling a gap in r²SCAN is usually too narrow, so it needn't be nearer the real one than the gap without."], "values": {"mean_charges_e": {"Cs": 0.91, "Pb": 1.57, "F": -0.84}, "mean_basin_volumes_Å3": {"Cs": 37.8, "Pb": 20.8, "F": 18.0}}, "structure": {"cell": {"a": 4.832, "c": 34.177}, "sites": [["Cs", "4e", 0, 0, 0.296], ["Cs", "4e", 0, 0, 0.4302], ["Pb", "2a", 0, 0, 0], ["Pb", "4e", 0, 0, 0.1423], ["F", "4c", 0, 0.5, 0], ["F", "4e", 0, 0, 0.0707], ["F", "4e", 0, 0, 0.2124], ["F", "8g", 0, 0.5, 0.1412]], "relaxed_in": "r²SCAN", "starting_structure": "a calculated one from the Alexandria database"}, "ground_state": {"method": "r²SCAN", "program": "our DFT code", "energy_above_hull_meV_per_atom": 11, "magnetic_order": "none"}, "run_times": {"this_property": ["Our DFT code, r²SCAN single point with Bader charges (17 atoms, 128 k-points): 35 s on 4 vCPUs (Intel Xeon)."]}}